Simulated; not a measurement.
{"material": "amorphous Hf₀.₉P₀.₁O₂.₀₅ on SiGe₃", "family": "amorphous insulators on silicon, germanium and other cubic channels", "design": {"channel": "SiGe3", "host": "Hf", "guest": "P", "share": 0.1, "nitrogen": 0}, "what": "one cell of amorphous Hf₀.₉P₀.₁O₂.₀₅", "formula": "Hf32O74P4", "method": "Quenched from the melt with the learned potential PET-MAD, which also gave the vibrations, and relaxed with its cell in r²SCAN (our DFT code). The gap with vibrations is from one snapshot, so its difference from the gap at rest is noisy. A gap is at Γ. It passes over one filled level for every 20 anions, and up to as many empty ones that are spread over fewer than ten atoms. The optical permittivity is from r²SCAN in VASP.", "check_against_measurements": {"summary": "This method failed its check, against internal photoemission from one group on 12 channels and photoemission from seven groups on silicon. Between channels, a change in the insulator's conduction edge over the channel's valence edge was 0.68 eV off (root mean square), where 0.5 was allowed and predicting no change gives 0.70. A change of insulator was 0.69 eV off for electrons, against 0.64, and 0.87 for holes, against 0.92. Without silica, both were about twice as far off as predicting no change. Against internal photoemission, the conduction edges of insulators other than silica lay 0.5 eV too low on silicon, on average, and 0.5 eV too high on germanium. Barriers for holes were 0.7 eV too high on average, and Al₂O₃'s and HfO₂'s on silicon 0.9 to 2.3 eV too high. Nine of the alloy channels weren't compared, SiGe among them. The channel's gap, which the barrier for electrons subtracts, is unchecked, as are the density, the permittivity and the bonds.", "properties": {}}, "caveats": ["By our own rule, a cell is partly crystallised if its cations' strongest Bragg peak is over half a perfect crystal's. Glassy ones have 0.15 to 0.4 of it, and some lie between.", "The hybrid's gaps of these glasses can miss those of real films by about 2 eV either way. Silica's is 9.9 eV against a measured 8.9 (Afanas'ev and Stesmans, 2000)."], "quench_ps": 14.4, "partly_crystallised": false, "density_g_cm3": 7.785, "optical_permittivity_zz": 3.699, "gap_ev": {"r2scan": 4.635, "hse06": 5.742, "dielectric_dependent_pbe0": 6.705, "dielectric_dependent_pbe0_with_vibrations": 6.646}, "cations": {"Hf": {"anions_around": 6.375, "median_bond_angstrom": 2.109}, "P": {"anions_around": 4.0, "median_bond_angstrom": 1.54}}, "largest_force_left_ev_angstrom": 0.02, "structure_from_learned_potential": {"lattice_angstrom": [[11.493, 0.0, 0.0], [0.0, 11.493, 0.0], [0.0, 0.0, 11.493]], "sites_fractional": [["P", 0.5964, 0.4358, 0.9029], ["O", 0.341, 0.3705, 0.1087], ["O", 0.2216, 0.4308, 0.4123], ["Hf", 0.5212, 0.718, 0.9453], ["Hf", 0.9972, 0.9005, 0.5224], ["P", 0.4223, 0.7718, 0.7186], ["O", 0.0455, 0.4184, 0.9784], ["Hf", 0.8329, 0.4666, 0.5253], ["Hf", 0.1979, 0.3057, 0.2758], ["O", 0.0838, 0.5508, 0.7775], ["Hf", 0.0409, 0.5047, 0.3279], ["O", 0.9962, 0.7868, 0.6426], ["O", 0.2356, 0.7149, 0.1626], ["Hf", 0.2131, 0.3501, 0.9562], ["Hf", 0.2392, 0.0523, 0.3785], ["Hf", 0.2316, 0.3327, 0.5646], ["O", 0.1568, 0.9945, 0.9016], ["O", 0.5948, 1.0, 0.2961], ["Hf", 0.3194, 0.6021, 0.4616], ["O", 0.0137, 0.4764, 0.5055], ["O", 0.3295, 0.1787, 0.2689], ["O", 0.1429, 0.9048, 0.4108], ["O", 0.5085, 0.8218, 0.1829], ["Hf", 0.0211, 0.6211, 0.6215], ["O", 0.1962, 0.6376, 0.6088], ["O", 0.9062, 0.6778, 0.9099], ["Hf", 0.9468, 0.1717, 0.5749], ["O", 0.8704, 0.3352, 0.8588], ["O", 0.0913, 0.2562, 0.6476], ["O", 0.5513, 0.1773, 0.0698], ["O", 0.1927, 0.2127, 0.4403], ["O", 0.8378, 0.507, 0.0383], ["O", 0.5902, 0.5679, 0.8914], ["O", 0.7049, 0.6104, 0.1976], ["P", 0.6021, 0.101, 0.9718], ["Hf", 0.5157, 0.1642, 0.5278], ["O", 0.461, 0.6253, 0.089], ["O", 0.4767, 0.3309, 0.4398], ["O", 0.3355, 0.4814, 0.6016], ["O", 0.3456, 0.8797, 0.7419], ["Hf", 0.0943, 0.7803, 0.2787], ["O", 0.2626, 0.3609, 0.7766], ["O", 0.6668, 0.4267, 0.4975], ["O", 0.1435, 0.9054, 0.1545], ["O", 0.6448, 0.9898, 0.0274], ["Hf", 0.8141, 0.6833, 0.0525], ["O", 0.2895, 0.1042, 0.7518], ["O", 0.3189, 0.0302, 0.0663], ["O", 0.8057, 0.0344, 0.2482], ["O", 0.6695, 0.7677, 0.0135], ["Hf", 0.2984, 0.552, 0.1234], ["O", 0.5781, 0.2038, 0.6923], ["O", 0.9772, 0.6475, 0.2335], ["Hf", 0.3347, 0.9885, 0.8823], ["O", 0.9618, 0.1108, 0.0684], ["O", 0.4194, 0.7346, 0.5933], ["Hf", 0.7341, 0.0539, 0.4122], ["O", 0.1585, 0.4712, 0.1981], ["O", 0.8317, 0.3044, 0.608], ["O", 0.1543, 0.6511, 0.3821], ["O", 0.5134, 0.552, 0.4323], ["O", 0.3875, 0.0418, 0.4775], ["O", 0.6776, 0.3975, 0.8057], ["Hf", 0.3341, 0.8585, 0.1395], ["O", 0.8791, 0.5275, 0.6935], ["O", 0.5965, 0.9938, 0.5175], ["O", 0.0976, 0.1029, 0.2609], ["O", 0.0753, 0.0374, 0.6057], ["O", 0.176, 0.2332, 0.101], ["Hf", 0.9482, 0.2759, 0.9939], ["Hf", 0.8194, 0.6911, 0.3328], ["Hf", 0.383, 0.2018, 0.1069], ["Hf", 0.9314, 0.5141, 0.8644], ["O", 0.5015, 0.0766, 0.8817], ["O", 0.3908, 0.8411, 0.971], ["Hf", 0.5208, 0.6546, 0.2643], ["P", 0.5625, 0.4273, 0.4147], ["O", 0.9423, 0.8191, 0.3731], ["Hf", 0.9311, 0.1663, 0.2474], ["O", 0.3724, 0.2442, 0.609], ["Hf", 0.2607, 0.544, 0.7536], ["O", 0.6029, 0.4207, 0.2853], ["O", 0.8826, 0.1795, 0.4108], ["O", 0.8968, 0.1331, 0.7378], ["Hf", 0.6791, 0.9006, 0.1775], ["O", 0.3749, 0.6701, 0.8009], ["O", 0.3701, 0.5565, 0.2824], ["Hf", 0.4147, 0.2415, 0.7785], ["O", 0.4783, 0.3795, 0.8742], ["O", 0.5409, 0.7923, 0.778], ["O", 0.6613, 0.7794, 0.3416], ["O", 0.0257, 0.3243, 0.2932], ["O", 0.6317, 0.4034, 0.028], ["O", 0.829, 0.8076, 0.1736], ["O", 0.4162, 0.7444, 0.3791], ["Hf", 0.4881, 0.9078, 0.4001], ["O", 0.2611, 0.5203, 0.9449], ["O", 0.8525, 0.6425, 0.4983], ["O", 0.3479, 0.9465, 0.288], ["Hf", 0.7417, 0.4344, 0.1702], ["Hf", 0.1169, 0.1115, 0.7625], ["Hf", 0.7547, 0.2433, 0.7557], ["O", 0.3312, 0.2113, 0.9365], ["O", 0.8489, 0.488, 0.3315], ["O", 0.8456, 0.291, 0.1458], ["O", 0.8587, 0.004, 0.5326], ["O", 0.0878, 0.216, 0.8979], ["O", 0.7002, 0.163, 0.9095], ["O", 0.6565, 0.1984, 0.4381], ["Hf", 0.1268, 0.0589, 0.0739]]}, "structure_after_r2scan": {"lattice_angstrom": [[11.246, -0.435, 0.069], [-0.435, 11.718, 0.059], [0.069, 0.059, 11.379]], "sites_fractional": [["P", 0.5899, 0.4688, 0.8925], ["O", 0.3301, 0.3812, 0.1213], ["O", 0.2259, 0.4278, 0.403], ["Hf", 0.521, 0.7441, 0.9629], ["Hf", 0.9803, 0.8885, 0.5218], ["P", 0.449, 0.806, 0.7289], ["O", 0.0329, 0.3956, 0.9761], ["Hf", 0.8473, 0.4473, 0.5469], ["Hf", 0.1961, 0.3069, 0.2702], ["O", 0.0993, 0.5481, 0.7602], ["Hf", 0.0305, 0.4951, 0.3268], ["O", 0.9958, 0.7628, 0.626], ["O", 0.2439, 0.7225, 0.1722], ["Hf", 0.2026, 0.3498, 0.9582], ["Hf", 0.2333, 0.0585, 0.3719], ["Hf", 0.2016, 0.3337, 0.5599], ["O", 0.168, 0.9943, 0.908], ["O", 0.5948, 0.9412, 0.333], ["Hf", 0.3234, 0.5874, 0.452], ["O", 0.0317, 0.4388, 0.5189], ["O", 0.3308, 0.1865, 0.2687], ["O", 0.1337, 0.9108, 0.4214], ["O", 0.5108, 0.813, 0.1595], ["Hf", 0.0564, 0.6172, 0.5939], ["O", 0.2348, 0.6546, 0.6091], ["O", 0.9198, 0.6681, 0.9013], ["Hf", 0.9211, 0.1426, 0.5955], ["O", 0.8731, 0.3356, 0.8341], ["O", 0.0745, 0.2319, 0.6542], ["O", 0.5673, 0.1899, 0.1008], ["O", 0.1815, 0.2109, 0.437], ["O", 0.8248, 0.4954, 0.0128], ["O", 0.6276, 0.5997, 0.9054], ["O", 0.6945, 0.5928, 0.1699], ["P", 0.6214, 0.1137, 0.0071], ["Hf", 0.4977, 0.1725, 0.5289], ["O", 0.4591, 0.619, 0.077], ["O", 0.4811, 0.3379, 0.4556], ["O", 0.3301, 0.4768, 0.5999], ["O", 0.3616, 0.8992, 0.7474], ["Hf", 0.1015, 0.7771, 0.2884], ["O", 0.2429, 0.3658, 0.7776], ["O", 0.6848, 0.4399, 0.4792], ["O", 0.1486, 0.9094, 0.165], ["O", 0.6655, 0.0108, 0.066], ["Hf", 0.7923, 0.6709, 0.018], ["O", 0.3079, 0.1169, 0.7642], ["O", 0.3281, 0.0474, 0.0724], ["O", 0.8032, 0.0163, 0.2624], ["O", 0.6806, 0.7981, 0.0101], ["Hf", 0.2876, 0.5604, 0.1197], ["O", 0.5569, 0.2254, 0.6944], ["O", 0.9999, 0.6446, 0.227], ["Hf", 0.3542, 0.0031, 0.891], ["O", 0.9532, 0.1011, 0.0733], ["O", 0.4673, 0.791, 0.5984], ["Hf", 0.714, 0.0468, 0.4226], ["O", 0.1456, 0.4703, 0.1938], ["O", 0.8155, 0.2859, 0.6063], ["O", 0.1476, 0.6422, 0.4046], ["O", 0.5223, 0.5484, 0.4185], ["O", 0.3645, 0.0483, 0.4919], ["O", 0.6728, 0.4133, 0.8064], ["Hf", 0.3368, 0.8749, 0.1469], ["O", 0.8866, 0.5316, 0.6873], ["O", 0.5768, 0.013, 0.5457], ["O", 0.0899, 0.1035, 0.2592], ["O", 0.0475, 0.0162, 0.6356], ["O", 0.1828, 0.2259, 0.0958], ["Hf", 0.9204, 0.2491, 0.9757], ["Hf", 0.8302, 0.6634, 0.3008], ["Hf", 0.3931, 0.2243, 0.1071], ["Hf", 0.9427, 0.5076, 0.8594], ["O", 0.5257, 0.0813, 0.9145], ["O", 0.3841, 0.8521, 0.9748], ["Hf", 0.5238, 0.656, 0.2535], ["P", 0.5706, 0.4283, 0.4068], ["O", 0.938, 0.8031, 0.3692], ["Hf", 0.9234, 0.164, 0.2511], ["O", 0.3442, 0.2514, 0.6033], ["Hf", 0.2799, 0.5509, 0.7542], ["O", 0.5965, 0.4048, 0.2764], ["O", 0.8754, 0.165, 0.4217], ["O", 0.8331, 0.1171, 0.7444], ["Hf", 0.6992, 0.8829, 0.1873], ["O", 0.3983, 0.6907, 0.7934], ["O", 0.3659, 0.5592, 0.2758], ["Hf", 0.4017, 0.2851, 0.7647], ["O", 0.4648, 0.452, 0.8326], ["O", 0.5612, 0.8321, 0.8009], ["O", 0.6781, 0.747, 0.3189], ["O", 0.0197, 0.3164, 0.295], ["O", 0.5907, 0.4099, 0.0135], ["O", 0.8415, 0.7795, 0.154], ["O", 0.421, 0.7373, 0.3859], ["Hf", 0.4614, 0.9029, 0.4481], ["O", 0.253, 0.5219, 0.9445], ["O", 0.9095, 0.5938, 0.4541], ["O", 0.3494, 0.9413, 0.3059], ["Hf", 0.7341, 0.4196, 0.1507], ["Hf", 0.1326, 0.1023, 0.7658], ["Hf", 0.7309, 0.2479, 0.7602], ["O", 0.3556, 0.247, 0.9348], ["O", 0.8503, 0.4765, 0.2786], ["O", 0.8385, 0.2784, 0.1367], ["O", 0.8382, 0.9814, 0.5361], ["O", 0.0789, 0.1975, 0.8984], ["O", 0.7238, 0.1857, 0.9416], ["O", 0.6324, 0.1873, 0.4144], ["Hf", 0.121, 0.0579, 0.0745]]}, "run_times": ["r²SCAN and HSE06 on the channel's crystal in our DFT code (8 atoms): 227 s on 16 vCPUs (AMD EPYC).", "melt, quench and vibrations of the glass with PET-MAD, 6 runs (110 atoms): 2,249 to 2,726 s each on 4 vCPUs (AMD EPYC).", "r²SCAN relaxation of the glass in our DFT code, 6 runs (110 atoms): 255 to 842 s each on 16 vCPUs (AMD EPYC).", "levels of the glass in our DFT code, once with HSE06 and twice with dielectric-dependent PBE0, 6 runs (110 atoms): 584 to 987 s each on 16 vCPUs (AMD EPYC, Intel Xeon).", "melt and quench of the insulator on the channel with PET-MAD, 10 runs (226 atoms): 733 to 3,907 s each on 16 vCPUs (AMD EPYC, Intel Xeon).", "r²SCAN relaxation of the stack in our DFT code, 10 runs (226 atoms): 285 to 1,036 s each on 16 vCPUs (AMD EPYC, Intel Xeon)."]}